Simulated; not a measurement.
{"formula": "CaH2Cl6", "space_group": "C2/c", "property": "band gap", "method": {"name": "HSE06, without phonons or spin–orbit coupling, but for the values that name the coupling", "program": "dft"}, "notes": ["Coordinates of k are in the reciprocal axes of the conventional cell."], "caution": "The crystal's structure or ground state is in some doubt; see the notes after the results.", "structure": {"cell": {"a": 10.31, "b": 11.773, "c": 7.662, "beta": 104.02}, "sites": [["Ca", "4e", 0, 0.0571, 0.25], ["H", "8f", 0.2272, 0.2881, 0.2576], ["Cl", "8f", 0.0902, 0.4784, 0.481], ["Cl", "8f", 0.1387, 0.0912, 0.5942], ["Cl", "8f", 0.1393, 0.2339, 0.132]], "relaxed_in": "r²SCAN+rVV10", "starting_structure": "a calculated one from the Alexandria database"}, "values": {"band_gap_eV": 4.68, "gap_type": "direct", "valence_top_at": "zone-boundary point k = (0, 1, 0)", "conduction_bottom_at": "zone-boundary point k = (0, 1, 0)", "least_direct_gap_eV": 4.68, "band_gap_with_spin_orbit_eV": 4.65}, "ground_state": {"method": "r²SCAN+rVV10", "program": "dft", "energy_above_hull_meV_per_atom": 54, "band_gap_eV": 3.41, "magnetic_order": "none"}, "notes_on_the_results": {"notes": ["The valence bands are as high at a point near k = (0.65, 0, 0.11), to within 0.01 eV.", "The gap with spin–orbit coupling is HSE06's, less the 0.03 eV that the coupling takes from the gap in r²SCAN on this structure.", "The remaining notes are on the crystal's structure and ground state.", "The crystal's relaxation moved far from the starting structure."], "on_the_method": {"known_error": "In our tests on ten ionic halides to which it gave 4 to 6 eV, HSE06 was 1.1 to 2.6 eV narrower than the measured band gap."}}, "run_times": {"this_property": ["HSE06 single point with band energies (18 atoms, 12 k-points, bands at 5 k-points): 15 s on 16 vCPUs (Intel Xeon).", "r²SCAN single point (18 atoms, 24 k-points): 14 s on 4 vCPUs (Intel Xeon).", "r²SCAN single point (18 atoms, 96 k-points): 8 s on 16 vCPUs (Intel Xeon).", "r²SCAN single point with band energies, 2 runs (18 atoms, 24 k-points): 4 s (bands at 29 k-points) and 8 s (bands at 44 k-points) on 16 vCPUs.", "r²SCAN+SOC single point with band energies (18 atoms, 24 k-points, with a search for the band edges over many further k-points): 23 s on 16 vCPUs (Intel Xeon).", "Together these used 16 vCPU-minutes.", "Of these, the runs added for a study of the band edges with spin–orbit coupling (methods run: r²SCAN, r²SCAN+SOC) used 12 vCPU-minutes.", "A calculation may also rest on runs that weren't added for it."]}}